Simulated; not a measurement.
{"formula": "PtBr3", "space_group": "R-3", "property": "Bader charges", "method": {"name": "r²SCAN+rVV10, with Bader's analysis of the density", "program": "our DFT code", "known_error": "In our tests on over 100 crystals, our DFT code's and VASP's mean charges of an element differed by 0.01 e in the median, and by about 0.3 e at most, in perchlorates, where our DFT code's match a calculation with all the electrons."}, "notes": ["Sites are numbered by element in the order of the structure's list, and are given only where an element's atoms differ by 0.05 e or more.", "A Bader charge is not an oxidation state: in a salt it's usually smaller, and in an alloy it also counts how the atoms share the space.", "Our own script averages the atoms' charges, and gives any maximum of the density on a bond between two like atoms of a non-metal or metalloid to those atoms.", "The values leave out spin–orbit coupling.", "The remaining notes are on the crystal's structure and ground state.", "In our tests on compounds of Rh, Ir, Pd, Pt or Au with oxygen or a halogen, the gap in r²SCAN+rVV10 was typically 30 to 50% narrower than HSE06's, which may itself be too wide."], "values": {"mean_charges_e": {"Pt": 0.51, "Br": -0.17}, "charges_of_unlike_sites_e": {"Pt1": 0.41, "Pt2": 0.61, "Br1": -0.13, "Br2": -0.25, "Br3": -0.16, "Br4": -0.27, "Br5": -0.07, "Br6": -0.13}, "mean_basin_volumes_Å3": {"Pt": 17.8, "Br": 29.9}}, "structure": {"cell": {"a": 22.231, "c": 9.041}, "sites": [["Pt", "18f", 0.0082, 0.0949, 0.159], ["Pt", "18f", 0.0273, 0.2988, 0.505], ["Br", "18f", 0.0082, 0.094, 0.6865], ["Br", "18f", 0.0212, 0.2019, 0.3537], ["Br", "18f", 0.0314, 0.3034, 0.0041], ["Br", "18f", 0.0354, 0.4868, 0.3237], ["Br", "18f", 0.052, 0.6011, 0.9943], ["Br", "18f", 0.0778, 0.8984, 0.9993]], "relaxed_in": "r²SCAN+rVV10", "starting_structure": "a measured one from the Crystallography Open Database"}, "ground_state": {"method": "r²SCAN+rVV10", "program": "our DFT code", "energy_above_hull_meV_per_atom": 0, "magnetic_order": "none"}, "run_times": {"this_property": ["Our DFT code, r²SCAN+rVV10 single point with Bader charges (48 atoms, 36 k-points): 75 s on 16 vCPUs (AMD EPYC)."]}}